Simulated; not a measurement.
{"formula": "Na2S3", "space_group": "C2/c", "property": "refractive index and optical absorption", "method": {"name": "r²SCAN by independent particles, moved to HSE06's gap, without excitons, local fields, phonons or spin–orbit coupling", "program": "dft", "known_error": "In our tests on 54 crystals with direct gaps over 1.2 eV, it missed the refractive index measured below the gap by 3% on average, while Abbe numbers were about a quarter too high, and absorption near the edge was often only half the measured."}, "notes": ["Local fields, which are strong in a molecule or a molecular ion, would lower the index most along its bonds, and can halve the birefringence.", "The onsets share the error of HSE06's gap. In our tests on 150 semiconductors to which it gave 1 to 4 eV, HSE06 missed the measured gap by 0.3 eV on average, and was up to about 1 eV too narrow in ionic ones.", "The remaining notes are on the crystal's structure and ground state.", "The gap in r²SCAN is typically 20 to 30% too narrow, by our tests."], "caution": "Some of these results are doubtful; see the notes after them.", "structure": {"cell": {"a": 10.859, "b": 4.175, "c": 9.75, "beta": 101.06}, "sites": [["Na", "8f", 0.1317, 0.1593, 0.1072], ["S", "4e", 0, 0.674, 0.25], ["S", "8f", 0.1274, 0.383, 0.3843]], "relaxed_in": "r²SCAN", "starting_structure": "a calculated one from the Open Quantum Materials Database"}, "values": {"refractive_index_at_long_wavelengths": 2.09, "electronic_permittivity": 4.36, "refractive_index_at_589_nm": 2.19, "refractive_index_at_589_nm_by_polarisation": {"at 37° from c": 1.85, "along b": 2.16, "at 48° from a": 2.51}, "birefringence_at_long_wavelengths": 0.572, "birefringence_at_589_nm": 0.669, "abbe_number": null, "onset_of_direct_absorption_at_1_per_μm_eV": 3.05, "onset_above_band_gap_eV": 0.94, "onset_of_direct_absorption_at_10_per_μm_eV": 3.7, "direct_absorption_at_589_nm_per_μm": 0, "efficiency_of_an_ideal_solar_cell_0.5_μm_thick_by_direct_absorption_percent": 5.4}, "ground_state": {"method": "r²SCAN", "program": "dft", "energy_above_hull_meV_per_atom": 7, "magnetic_order": "none"}, "notes_on_the_results": {"notes": ["Every transition is moved up by 0.84 eV, which makes the least direct gap 2.14 eV, as in HSE06. The band gap in HSE06 is 2.11 eV, and without phonons nothing is absorbed between the two.", "The transition across r²SCAN's least direct gap, at Γ, is forbidden or nearly so: its Kane energy 2|p|²/m is under 0.01 eV. The first transition at that point whose mean Kane energy is 1 eV or more lies 2.72 eV higher.", "Direct absorption that is under 1 per μm, but can still matter in a thick piece, begins at the least direct gap of 2.14 eV.", "Some polarisation reaches 1 per μm at 2.44 eV, but from 3.28 to 3.61 eV none does, and only at 3.95 eV do they all. The first polarisation lies at 25° from a and the last at 36° from c, 18° apart. In between, the strongest absorption falls back to 0.53 per μm, at 3.58 eV.", "Up to 9 eV, the mean ε₂, smoothed by 0.1 eV, has peaks of 5.4 at 4.6 eV, 4.7 at 5.4 eV, 4.5 at 6.2 eV and 6.4 at 8.4 eV.", "The mean index rises by 0.0840 from 656 to 486 nm, for an Abbe number of 14.2, which doesn't count, since the crystal absorbs at or near those wavelengths.", "Sunlight (AM1.5G) offers 12.2 mA/cm² above the band gap of 2.11 eV, of which a film 500 nm thick on a mirror, with no reflection at its front, absorbs 3.3. With only the radiative loss of a perfect absorber with that gap, a film's efficiency would be 5.4%.", "A weaker band lies below the main absorption, and the onset at 1 per μm may be either's.", "The remaining notes are on the crystal's structure and ground state.", "An estimate puts this formula's other structure higher. It rests on a stored DFT result in the DFT code's r²SCAN+rVV10, shifted by a fit to the scale of the DFT code's r²SCAN. Only the shift depends on a structure that a learned potential relaxed."]}, "run_times": {"this_property": ["HSE06 single point with band energies (10 atoms, 80 k-points, bands at 4 k-points): 9 s on 16 vCPUs (AMD EPYC).", "r²SCAN single point with independent-particle optics (10 atoms, 96 k-points, 48-point k-mesh for the optics, 78 bands, k·p interpolation between the k-points): 30 s on 4 vCPUs (AMD EPYC).", "r²SCAN single point with independent-particle optics (10 atoms, 96 k-points, 1 k-point for the optics, 15 empty bands): 7 s on 4 vCPUs (AMD EPYC).", "Together these used 4.9 vCPU-minutes."]}}